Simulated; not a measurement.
{"guest": "P", "face": "Pd(111)", "about": "P on the face and between the atoms under it. That bears on whether it gathers at the face of a growing film of Pd, or is buried in it.", "coverage": "1 P atom in the cell, or 1.7 on each nm²", "method": "Plane-wave PAW DFT in VASP 6.6.1, with its usual datasets at 450 eV. rev-vdW-DF2 made the structures, from the proposals of the learned potential PET-MAD. RPBE, BEEF-vdW and r²SCAN+rVV10 are single points on those, with all lengths scaled to each one's own lattice. The face is an ideal one, in a small cell with no other defect, and energies are electronic unless they say otherwise. The slab is Pd54, 11.3 Å thick with its lowest 18 atoms held, in a cell of 0.60 nm² by 24.8 Å. Its k-mesh is 3×3 for structures and 4×4 shifted for energies, which are extrapolated from a Gaussian smearing of 0.2 eV, and have a dipole correction. The slab's runs have no spin, and each state was tested for a magnet from one start in rev-vdW-DF2. Against rev-vdW-DF2's, lengths are +1.8% in RPBE, +1.8% in BEEF-vdW, -0.3% in r²SCAN+rVV10. A depth is measured from the surface that a ball of radius 4 Å traces as it rolls over the film's nuclei. An atom is on the face where that is negative, shallow down to 2.15 Å, and deep from there to 4.3 Å.", "search": "PET-MAD relaxed 48 starts of the atom, on the face and under it, and found 6 minima that leave the other atoms on their sites. DFT relaxed the lowest few of each zone. A zone's state is the lowest that ended there. Any structure in which whole planes of the film had slid was set aside, even if lower, since these values are for the unfaulted film. PET-MAD then tried 7 bands between near minima, and 48 pushes of the atom. A top is the highest saddle that DFT converged on the lowest route that was found between two states, and was followed down on both sides. A route may begin at any site on the face whose depth is less than −0.8 Å, since moves along the face are taken to be easier. A lower state or route may exist, and a hop this near the face needn't have the bulk's barrier. Last, as a test, each buried state with a film atom over 0.6 Å off its clean site was shaken at random, by about 0.08 Å an atom, and relaxed again. One such shake can miss an unstable state.", "known_errors": ["Our check against measurements, mostly quoted ones, had only lone atoms in pure metals, with no halogen and only two on a lattice site. It added the interstitials' zero-point energies. For the deepest H's energy against the enthalpy of solution in the bulk, in 14 cases (H), rev-vdW-DF2 was off by a mean 0.11 eV (24% of their mean size), and by 21% in the changes between them, which met our mark. The first figure is 42% in RPBE, 52% in BEEF-vdW and 23% in r²SCAN+rVV10. For the face's state against the deepest, beside the enthalpy of segregation, in 15 cases (C, S, Si and H), rev-vdW-DF2 was off by a mean 0.29 eV (23% of their mean size), and by 56% in the changes between them, which missed our mark. The first figure is 25% in RPBE, 25% in BEEF-vdW and 30% in r²SCAN+rVV10. Those on a lattice site were off by 0.70 eV (50%) and 0.75 eV (79%), against measurements that we had marked beforehand as weak.", "For the barriers against measured ones, most of which are of diffusion in the bulk and were set beside the inner hop's, in 15 cases (C, H, N and O), rev-vdW-DF2 was off by a mean 0.24 eV (18% of their mean size), and by 34% in the changes between them, which missed our mark. The first figure is 17% in RPBE, 19% in BEEF-vdW and 19% in r²SCAN+rVV10.", "In random samples, the differences between a case's states and tops moved by a mean 0.01 eV (1% of their mean size) and at most 0.10 eV, in 174 cases, with two more k-points each way in rev-vdW-DF2. Lone atoms' formation energies then moved by a mean 0.01 eV (1% of their mean size) and at most 0.14 eV, in 171 cases. The Bader charges' grid wasn't tested.", "Our DFT code, a second code with its own datasets, differed on the energies between states and tops by a mean 0.02 eV (1% of their mean size) and at most 0.14 eV, in 122 cases, and in r²SCAN+rVV10 by a mean 0.02 eV (1% of their mean size) and at most 0.15 eV, in 122 cases. It didn't repeat the formation energies.", "On lattice sites, a larger slab moved those differences in rev-vdW-DF2 by a mean 0.11 eV (13% of their mean size) and at most 0.53 eV, in 18 cases, and the formation energies by a mean 0.09 eV (5% of their mean size) and at most 0.59 eV, in 20 cases.", "Between the atoms, a larger slab moved those differences in rev-vdW-DF2 by a mean 0.08 eV (4% of their mean size) and at most 0.37 eV, in 9 cases, and the formation energies by a mean 0.05 eV (4% of their mean size) and at most 0.20 eV, in 9 cases.", "With three times the starts, on the same potential, 1 of 119 states and 1 of 15 tops were new or over 0.05 eV lower."], "states": {"on the face": {"formation_energy_eV": {"from": "PH3 less 3/2 H2, in the gas", "rev-vdW-DF2": -2.03, "RPBE": -1.53, "BEEF-vdW": -1.72, "r²SCAN+rVV10": -2.06, "range": "0.53 eV, 29% of their mean size", "signs": "agree"}, "in_rev-vdW-DF2": {"depth_Å": -1.83, "height_over_the_clean_face's_outermost_atoms_Å": 1.53, "nearest_neighbours_Å": {"Pd": [2.22, 2.22, 2.22]}, "bader_charge_e": 0.38, "largest_move_of_a_film_atom_Å": 0.08, "strain_energy_of_the_film_without_its_guests_on_the_structures_mesh_eV": 0.08, "wavenumbers_cm-1": "247 250 348", "it_and_its_neighbours_Å": "P 0.00 0.00 1.53; Pd 0.00 1.65 0.04; Pd 1.43 -0.83 0.04; Pd -1.43 -0.83 0.04"}}, "shallow": {"formation_energy_eV": {"from": "PH3 less 3/2 H2, in the gas", "rev-vdW-DF2": -2.13, "RPBE": -1.91, "BEEF-vdW": -2.16, "r²SCAN+rVV10": -2.31, "range": "0.40 eV, 19% of their mean size", "signs": "agree"}, "energy_over_that_on_the_face_eV": {"rev-vdW-DF2": -0.1, "RPBE": -0.38, "BEEF-vdW": -0.44, "r²SCAN+rVV10": -0.25, "range": "0.34 eV, 116% of their mean size", "signs": "agree"}, "in_rev-vdW-DF2": {"depth_Å": 0.88, "height_over_the_clean_face's_outermost_atoms_Å": -0.7, "nearest_neighbours_Å": {"Pd": [2.17, 2.2, 2.2, 2.22, 2.22, 2.3]}, "bader_charge_e": 0.66, "largest_move_of_a_film_atom_Å": 0.8, "strain_energy_of_the_film_without_its_guests_on_the_structures_mesh_eV": 1.6, "wavenumbers_cm-1": "355 359 430", "it_and_its_neighbours_Å": "P 0.00 0.00 -0.70; Pd -1.37 0.79 0.79; Pd 1.72 0.74 0.46; Pd 0.22 -1.86 0.45; Pd 0.14 1.58 -2.26; Pd -1.30 -0.91 -2.26; Pd 1.54 -0.89 -2.16"}}, "deep": {"formation_energy_eV": {"from": "PH3 less 3/2 H2, in the gas", "rev-vdW-DF2": -1.17, "RPBE": -1.14, "BEEF-vdW": -1.44, "r²SCAN+rVV10": -1.35, "range": "0.30 eV, 24% of their mean size", "signs": "agree"}, "energy_over_that_on_the_face_eV": {"rev-vdW-DF2": 0.86, "RPBE": 0.39, "BEEF-vdW": 0.28, "r²SCAN+rVV10": 0.71, "range": "0.58 eV, 104% of their mean size", "signs": "agree"}, "in_rev-vdW-DF2": {"depth_Å": 3.35, "height_over_the_clean_face's_outermost_atoms_Å": -3.23, "nearest_neighbours_Å": {"Pd": [2.17, 2.17, 2.17, 2.18, 2.18, 2.18]}, "bader_charge_e": 0.74, "largest_move_of_a_film_atom_Å": 0.37, "strain_energy_of_the_film_without_its_guests_on_the_structures_mesh_eV": 1.49, "wavenumbers_cm-1": "401 402 451", "it_and_its_neighbours_Å": "P 0.00 0.00 -3.23; Pd -1.49 0.87 -1.91; Pd 0.01 -1.73 -1.92; Pd 1.50 0.86 -1.92; Pd -1.48 -0.86 -4.57; Pd 0.00 1.72 -4.57; Pd 1.49 -0.86 -4.56"}}}, "barriers": {"rates": "By transition-state theory for one atom, at kT/h over the highest in free energy of the top and the two states, with no tunnelling or count of equivalent paths. Only that atom vibrates, harmonically and as in rev-vdW-DF2, with modes under 50 cm⁻¹ raised to that. At a top it has the two modes across its own motion.", "°C": [200, 300, 400], "from the face to the shallow state": {"route": "PET-MAD's route has 1 saddle. DFT tried the tops of 2 routes.", "inward": {"barrier_eV": {"rev-vdW-DF2": 1.09, "RPBE": 0.85, "BEEF-vdW": 0.88, "r²SCAN+rVV10": 1.06, "range": "0.24 eV, 25% of their mean size"}, "rev-vdW-DF2_zero_point_change_to_the_top_eV": -0.01, "rev-vdW-DF2_prefactor_at_300_°C_per_s": "4.8e+12", "log10_rate_constant_per_s": {"rev-vdW-DF2": [1.1, 3.1, 4.6], "RPBE": [3.7, 5.3, 6.4], "BEEF-vdW": [3.4, 5.0, 6.2], "r²SCAN+rVV10": [1.5, 3.5, 4.8], "range": [2.6, 2.2, 1.8]}}, "outward": {"barrier_eV": {"rev-vdW-DF2": 1.19, "RPBE": 1.23, "BEEF-vdW": 1.32, "r²SCAN+rVV10": 1.31, "range": "0.13 eV, 10% of their mean size"}, "rev-vdW-DF2_zero_point_change_to_the_top_eV": -0.03, "rev-vdW-DF2_prefactor_at_300_°C_per_s": "8.9e+12", "log10_rate_constant_per_s": {"rev-vdW-DF2": [0.5, 2.7, 4.3], "RPBE": [0.1, 2.3, 3.9], "BEEF-vdW": [-0.9, 1.6, 3.3], "r²SCAN+rVV10": [-0.8, 1.7, 3.4], "range": [1.4, 1.1, 1.0]}}, "top_in_rev-vdW-DF2": {"depth_Å": -1.09, "height_over_the_clean_face's_outermost_atoms_Å": 1.12, "nearest_neighbours_Å": {"Pd": [2.12, 2.16, 2.2]}, "bader_charge_e": 0.45, "largest_move_of_a_film_atom_Å": 1.69, "strain_energy_of_the_film_without_its_guests_on_the_structures_mesh_eV": 1.98, "wavenumbers_cm-1": "239 464", "it_and_its_neighbours_Å": "P 0.00 0.00 1.12; Pd 1.87 -0.93 1.46; Pd -1.75 -0.50 -0.04; Pd -0.21 1.90 0.02"}, "minima_on_its_two_sides_in_rev-vdW-DF2": {"outer": {"is": "on the face", "depth_Å": -1.83, "eV_against_the_top_on_the_structures_mesh": -1.12}, "inner": {"is": "shallow", "depth_Å": 0.72, "eV_against_the_top_on_the_structures_mesh": -1.14}}}, "from the shallow state to the deep state": {"route": "PET-MAD's route has 1 saddle.", "inward": {"barrier_eV": {"rev-vdW-DF2": 3.26, "RPBE": 2.87, "BEEF-vdW": 2.8, "r²SCAN+rVV10": 3.36, "range": "0.56 eV, 18% of their mean size"}, "rev-vdW-DF2_zero_point_change_to_the_top_eV": 0.0, "rev-vdW-DF2_prefactor_at_300_°C_per_s": "4.9e+12", "log10_rate_constant_per_s": {"rev-vdW-DF2": [-22.1, -16.0, -11.7], "RPBE": [-17.9, -12.5, -8.8], "BEEF-vdW": [-17.1, -11.9, -8.2], "r²SCAN+rVV10": [-23.1, -16.8, -12.4], "range": [6.0, 4.9, 4.2]}}, "outward": {"barrier_eV": {"rev-vdW-DF2": 2.3, "RPBE": 2.1, "BEEF-vdW": 2.08, "r²SCAN+rVV10": 2.4, "range": "0.32 eV, 14% of their mean size"}, "rev-vdW-DF2_zero_point_change_to_the_top_eV": -0.01, "rev-vdW-DF2_prefactor_at_300_°C_per_s": "5.8e+12", "log10_rate_constant_per_s": {"rev-vdW-DF2": [-11.7, -7.4, -4.4], "RPBE": [-9.5, -5.6, -2.9], "BEEF-vdW": [-9.3, -5.4, -2.7], "r²SCAN+rVV10": [-12.7, -8.3, -5.1], "range": [3.4, 2.9, 2.4]}}, "top_in_rev-vdW-DF2": {"depth_Å": 2.14, "height_over_the_clean_face's_outermost_atoms_Å": -2.13, "nearest_neighbours_Å": {"Pd": [2.02, 2.02, 2.02, 2.26]}, "bader_charge_e": 1.02, "largest_move_of_a_film_atom_Å": 0.43, "strain_energy_of_the_film_without_its_guests_on_the_structures_mesh_eV": 2.49, "wavenumbers_cm-1": "554 555", "it_and_its_neighbours_Å": "P 0.00 0.00 -2.13; Pd 0.00 -2.01 -2.19; Pd -1.74 1.01 -2.20; Pd 1.74 1.01 -2.19; Pd 0.00 0.01 0.13"}, "minima_on_its_two_sides_in_rev-vdW-DF2": {"outer": {"is": "shallow", "depth_Å": 0.71, "eV_against_the_top_on_the_structures_mesh": -3.31}, "inner": {"is": "deep", "depth_Å": 3.37, "eV_against_the_top_on_the_structures_mesh": -2.33}}}}, "run_times": ["rev-vdW-DF2 single points on a crystal at several volumes in VASP (1 atoms): 374 s on 16 vCPUs (AMD EPYC).", "RPBE single points on a crystal at several volumes in VASP (1 atoms): 25 s on 16 vCPUs (AMD EPYC).", "BEEF-vdW single points on a crystal at several volumes in VASP (1 atoms): 225 s on 16 vCPUs (Intel Xeon).", "r²SCAN+rVV10 single points on a crystal at several volumes in VASP (1 atoms): 84 s on 16 vCPUs (AMD EPYC).", "a search with the learned potential PET-MAD, 6 runs (54 to 55 atoms): 2 to 651 s each on 16 vCPUs (AMD EPYC).", "rev-vdW-DF2 relaxation of a slab in VASP, with the learned potential PET-MAD choosing the steps, 10 runs (54 to 55 atoms): 638 to 1,771 s each on 16 vCPUs (AMD EPYC, Intel Xeon).", "rev-vdW-DF2 single point on a slab in VASP, with Bader's charges by critic2, 8 runs (54 to 55 atoms): 583 to 918 s each on 16 vCPUs (AMD EPYC, Intel Xeon).", "RPBE, BEEF-vdW and r²SCAN+rVV10 single points on a slab in VASP, 6 runs (54 to 55 atoms): 1,892 to 3,649 s each on 16 vCPUs (AMD EPYC, Intel Xeon).", "rev-vdW-DF2 test for spin in VASP (54 atoms): 1,573 s on 16 vCPUs (AMD EPYC).", "rev-vdW-DF2 test for spin, force constants of a guest, and single point without it in VASP, 5 runs (55 atoms): 2,856 to 4,489 s each on 16 vCPUs (AMD EPYC, Intel Xeon).", "rev-vdW-DF2 search for a saddle in VASP, with the learned potential PET-MAD choosing the steps, 3 runs (55 atoms): 1,120 to 3,279 s each on 16 vCPUs (AMD EPYC).", "rev-vdW-DF2 relaxations from a saddle's two sides in VASP, with the learned potential PET-MAD choosing the steps, 2 runs (55 atoms): 3,290 to 4,587 s each on 16 vCPUs (AMD EPYC).", "rev-vdW-DF2 band between two minima in VASP, with the learned potential PET-MAD choosing the steps, 3 runs (55 atoms): 9,362 to 13,520 s each on 32 vCPUs (AMD EPYC).", "rev-vdW-DF2 relaxation of a molecule, and its single points in four functionals, in VASP, 2 runs (2 to 4 atoms): 132 to 197 s each on 16 vCPUs (AMD EPYC)."]}